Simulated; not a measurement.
{"formula": "Ba2Pt4Ge3Sb", "space_group": "P-4m2", "property": "relaxed structure and formation energy", "method": {"name": "r²SCAN", "program": "our DFT code", "known_error": "On alloys and other crystals with few anions or none in our tests, it missed measured formation enthalpies by 0.05 eV per atom and volumes by 1.5% on average. Its competing phases and elements may have used any of our builds. Put on one zero, their energies agreed within 0.13 meV per atom in nine of ten, but about one magnetic run in fifty ended in another state."}, "notes": ["A learned potential took the relaxation's first steps, and DFT finished it. No distortion of lower symmetry was looked for, except any that an order of spins or orbitals brings, so the crystal may be unstable against one.", "The values with spin–orbit coupling rest on a further run, with no atom moved. All the others leave it out. In our tests on six compounds, our DFT code and VASP differed by 0.01 eV per atom on average in the coupling's effect on the formation energy.", "The hull is built from a list of measured and predicted phases of these elements, in the same method. Most of those were relaxed by a learned potential and then loosely by DFT, which in a few left the potential's cell as it was.", "In our tests the cohesive energies of 22 transition metals missed by 0.4 eV per atom on average, and a compound carries its elements' errors in proportion.", "The states at the Fermi level are averaged over about 0.1 eV.", "A label such as Pt1 counts that element's sites, in the structure's order.", "Our list of phases has no other structure of this formula, so none was compared."], "values": {"formation_energy_eV_per_atom": -0.81, "energy_above_hull_meV_per_atom": 52, "cohesive_energy_eV_per_atom": 4.91, "band_gap_eV": 0.0, "states_at_fermi_level_per_eV_per_atom": 0.51, "unenhanced_sommerfeld_coefficient_mJ_per_K2_per_mol_of_atoms": 1.19, "density_g_per_cm3": 10.64, "volume_Å3_per_atom": 21.76, "magnetic_order": "none", "formation_energy_with_spin_orbit_eV_per_atom": -0.783, "band_gap_with_spin_orbit_eV": 0.0, "states_at_fermi_level_with_spin_orbit_per_eV_per_atom": 0.52, "dimensions_of_bonding": 3, "is_polar": false, "nearest_neighbours_Å": {"Pt–Ge": 2.59, "Pt–Sb": 2.66, "Ba–Pt": 3.41}, "neighbours": {"Ba": "8 Pt (4 at 3.41 and 4 at 3.51 Å), 7 Ge (2 at 3.45, 4 at 3.55 and 1 at 3.64 Å) and 2 Sb at 3.45 Å", "Pt1 and Pt2": "4 Ge at 2.59 Å, 4 Pt at 3.28 Å and 4 Ba at 3.41 Å", "Pt3": "3 Ge (1 at 2.60 and 2 at 2.66 Å), 2 Sb at 2.66 Å and 4 Ba at 3.51 Å", "Ge1": "4 Pt at 2.66 Å, 4 Sb at 3.28 Å and 4 Ba at 3.45 Å", "Ge2": "5 Pt (4 at 2.59 and 1 at 2.60 Å) and 5 Ba (4 at 3.55 and 1 at 3.64 Å)", "Sb": "4 Pt at 2.66 Å, 4 Ge at 3.28 Å and 4 Ba at 3.45 Å"}, "shortest_distances_of_other_pairs_Å": {"Ge–Ge": 4.0}, "lowest_mixture_of_other_formulas": [{"formula": "BaPt2Ge2", "space_group": "C2/c", "share_of_atoms": 0.75, "formation_energy_eV_per_atom": -0.85, "structure_is_from": "OQMD"}, {"formula": "BaPt2Sb2", "space_group": "C2/m", "share_of_atoms": 0.25, "formation_energy_eV_per_atom": -0.897, "structure_is_from": "our own calculations"}], "energy_above_that_mixture_meV_per_atom": 52}, "structure": {"cell": {"a": 4.64, "c": 10.106}, "sites": [["Ba", "2g", 0, 0.5, 0.2476], ["Pt", "1a", 0, 0, 0], ["Pt", "1b", 0.5, 0.5, 0], ["Pt", "2g", 0, 0.5, 0.6297], ["Ge", "1c", 0.5, 0.5, 0.5], ["Ge", "2g", 0, 0.5, 0.8871], ["Sb", "1d", 0, 0, 0.5]], "relaxed_in": "r²SCAN", "before_relaxation": {"source": "a calculated one from the Alexandria database", "space_group": "P-4m2", "cell": {"a": 4.65, "c": 10.3}, "sites": [["Ba", "2g", 0, 0.5, 0.2463], ["Pt", "1a", 0, 0, 0], ["Pt", "1b", 0.5, 0.5, 0], ["Pt", "2g", 0, 0.5, 0.6314], ["Ge", "1c", 0.5, 0.5, 0.5], ["Ge", "2g", 0, 0.5, 0.8855], ["Sb", "1d", 0, 0, 0.5]]}}, "notes_on_the_results": {"notes": ["The formation energy is relative to bcc Ba, fcc Pt, diamond Ge and rhombohedral Sb.", "No lower state came from starting with parallel or opposed spins."]}, "run_times": {"relaxation_and_ground_state": ["The learned potential PET-MAD, first guess at the structure, which DFT may not use (10 atoms): 11 s on 4 vCPUs (AMD EPYC).", "Our DFT code, r²SCAN single point, 11 runs: from 14 s (10 atoms, 144 k-points, light settings) to 49 s (10 atoms, 144 k-points, spin-polarised, light settings) on 4 vCPUs, summing to 5.7 min.", "Our DFT code, r²SCAN single point (20 atoms, 72 k-points, spin-polarised, light settings): 18 s on 16 vCPUs (AMD EPYC).", "Our DFT code, r²SCAN relaxation (10 atoms, 192 k-points, 6 steps): 15 s on 16 vCPUs (AMD EPYC).", "Our DFT code, r²SCAN single point with band energies (10 atoms, 196 k-points, bands at 121 k-points): 17 s on 16 vCPUs (AMD EPYC).", "Our DFT code, r²SCAN single point with density of states (10 atoms, 147 k-points, 1,176-point k-mesh for the density of states): 19 s on 16 vCPUs (AMD EPYC).", "Our DFT code, r²SCAN+SOC single point with density of states (10 atoms, 147 k-points, 1,176-point k-mesh for the density of states): 57 s on 16 vCPUs (AMD EPYC).", "Together these used 57 vCPU-minutes."]}}